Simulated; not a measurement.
{"formula": "TaIrSe4", "space_group": "Cm", "property": "spin–orbit splittings at the band edges", "method": {"name": "r²SCAN with spin–orbit coupling", "program": "dft", "known_error": "In our tests on 11 semiconductors with no atom heavier than tellurium, r²SCAN's split-off energies were typically 5% under the measured ones (in Carrier and Wei, arXiv:cond-mat/0403409), while its gaps are usually too narrow, and its spin splittings have had only one test against measurement (Sakano et al., arXiv:1205.3005)."}, "notes": ["The bands, and so the gap, were made self-consistent with spin–orbit coupling, with no atom moved.", "Coordinates of k are in the reciprocal axes of the conventional cell.", "The remaining notes are on the crystal's structure and ground state.", "With spin–orbit coupling a gap in r²SCAN+rVV10 is usually too narrow, so it needn't be nearer the real one than the gap without."], "caution": "Some of these results are doubtful; see the notes after them.", "values": {"r²SCAN_gap_without_the_coupling_eV": 0.55, "r²SCAN_gap_with_the_coupling_eV": 0.43, "valence_top_at": "near k = (0, 0.05, 0)", "conduction_bottom_at": "near k = (0.01, 0.01, −0.5)", "valence_spin_splitting_meV": 150, "valence_spin_splitting_coefficient_α_eV_Å": 1.6, "conduction_spin_splitting_meV": 7, "conduction_spin_splitting_coefficient_α_eV_Å": 0.37}, "structure": {"cell": {"a": 12.976, "b": 3.595, "c": 5.847, "beta": 104.41}, "sites": [["Ir", "2a", 0, 0, 0], ["Ta", "2a", 0.4908, 0, 0.598], ["Se", "2a", 0.1027, 0, 0.4283], ["Se", "2a", 0.394, 0, 0.1318], ["Se", "2a", 0.6336, 0, 0.9621], ["Se", "2a", 0.8543, 0, 0.6221]], "relaxed_in": "r²SCAN+rVV10", "starting_structure": "a calculated one from the Alexandria database"}, "ground_state": {"method": "r²SCAN+rVV10", "program": "dft", "energy_above_hull_meV_per_atom": 10, "magnetic_order": "none"}, "notes_on_the_results": {"notes": ["r²SCAN's gap with the coupling, 0.43 eV, is well under HSE06's with spin–orbit coupling, 0.73, which can make the spin splittings many times too large.", "Without the coupling, neither edge is a threefold level that lies clear of the other bands, so no split-off energy is given.", "Spins at the valence edge: the band's two branches lie 150 meV apart. The edge lies 0.085 Å⁻¹ from Γ, where time reversal makes them meet, and 62 meV higher than the band there. Near Γ they part by 2αk, with a linear coefficient α of 1.65 eV Å along [0 1 0] and next to nothing across it. The spins keep mostly to one axis, along [2 0 −3]. Their component along it makes up 100% of their squared length, with each direction of k weighted by its splitting squared. Rashba's pattern makes up 52% of the spins' squared length, with the same weights.", "Spins at the conduction edge: the band's two branches lie 6.6 meV apart. The edge lies 0.010 Å⁻¹ from the zone-boundary point k = (0, 0, 0.5), where time reversal makes them meet, and 1.8 meV lower than the band there. Near that point they part by 2αk, with a linear coefficient α of 0.37 eV Å along [0 1 0] and next to nothing across it. The spins keep mostly to one axis, roughly along [2 0 −3]. Their component along it makes up 99% of their squared length, with each direction of k weighted by its splitting squared. Rashba's pattern makes up 61% of the spins' squared length, with the same weights.", "The remaining notes are on the crystal's structure and ground state.", "The crystal lies 10 meV per atom above another structure of this formula, one built by analogy with a form of TaIrTe₄, in space group Pmn2_1.", "At its size, the gap in r²SCAN+rVV10 is typically 20 to 40% too narrow, by our tests, and can be under half the real one."]}, "run_times": {"this_property": ["r²SCAN single point, 2 runs (6 atoms): 9 s (80 k-points) and 22 s (336 k-points) on 4 vCPUs (AMD EPYC).", "r²SCAN single point with band energies (6 atoms, 200 k-points, bands at 280 k-points): 15 s on 16 vCPUs (AMD EPYC).", "r²SCAN single point with band energies, 2 runs (6 atoms, 200 k-points): 15 s (bands at 27 k-points) and 18 s (bands at 42 k-points) on 4 vCPUs (AMD EPYC).", "r²SCAN+SOC single point with band energies (6 atoms, 135 k-points, with a search for the band edges over many further k-points): 33 s on 16 vCPUs (AMD EPYC).", "Together these used 17 vCPU-minutes."]}}